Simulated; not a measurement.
{"formula": "Rb2CoO4", "space_group": "Pnma", "property": "magnetic ground state among collinear orders", "method": {"name": "r²SCAN+U (U = 2.3 eV on Co)", "program": "dft", "known_error": "On oxides and halides with a U in our tests, it told rightly whether a magnet has a net moment or is an antiferromagnet in 158 of 184, missed measured ordered moments by 0.3 μB on average, and gave an order to 10 of 11 that really have none. Its competing phases and elements may have used any of our builds. Put on one zero, their energies agreed within 0.13 meV per atom in nine of ten, but about one magnetic run in fifty ended in another state."}, "notes": ["The moments are spins alone, and a site's is that within a sphere whose radius is about 0.4 of its atom's shortest bond.", "A label such as O1 counts that element's sites, in the structure's order.", "In our tests on oxides, the gap in r²SCAN with a U missed measured ones by 0.5 eV on average, and was about as often too wide as too narrow."], "caution": "Some of these results are doubtful; see the notes after them.", "values": {"magnetic_order": "antiferromagnetic", "kind_of_order_is_decided_in_this_method": true, "net_moment_μB_per_formula_unit": 0.0, "site_moments_μB": {"Co": [0.54, -0.54], "O1": [0.07, -0.07], "O2": [0.09, -0.09], "O3": [0.08, -0.08]}, "list_of_orders": [{"order": "spins opposed in half of the Co–Co pairs at 5.10 Å, all at 5.38 Å and all at 5.99 Å", "energy_meV_per_magnetic_atom": -2.3}, {"order": "the ground state's order (spins opposed in none of the Co–Co pairs at 5.10 Å, all at 5.38 Å and none at 5.99 Å)", "energy_meV_per_magnetic_atom": -2.0}, {"order": "spins opposed in all of the Co–Co pairs at 5.10 Å, all at 5.38 Å and none at 5.99 Å", "energy_meV_per_magnetic_atom": -1.5}, {"order": "spins opposed in half of the Co–Co pairs at 5.10 Å, half at 5.38 Å and all at 5.99 Å", "energy_meV_per_magnetic_atom": -1.2}, {"order": "parallel spins", "energy_meV_per_magnetic_atom": 0}]}, "structure": {"cell": {"a": 8.003, "b": 5.987, "c": 10.585}, "sites": [["Rb", "4c", 0.0171, 0.25, 0.1927], ["Rb", "4c", 0.3369, 0.25, 0.9078], ["Co", "4c", 0.2645, 0.25, 0.5801], ["O", "4c", 0.204, 0.25, 0.4309], ["O", "4c", 0.4693, 0.25, 0.5881], ["O", "8d", 0.1871, 0.027, 0.6499]], "relaxed_in": "r²SCAN+U (U = 2.3 eV on Co)", "starting_structure": "a guess, made by putting other elements into another crystal's structure, and relaxing or resizing it with learned potentials"}, "ground_state": {"method": "r²SCAN+U", "program": "dft", "energy_above_hull_meV_per_atom": 156}, "notes_on_the_results": {"notes": ["By their coarse meshes of k-points, the list's energies can be several meV off.", "Spins are parallel out to 5.10 Å, and opposed in all of the Co–Co pairs at 5.38 Å and in none at 5.46 Å. The spins form alternating (110) layers, 2.4 Å apart.", "No state is clearly lower than this one, of those found from 16 collinear starts. The list's distances and energies, per Co, are from rougher runs with fewer k-points, on the structure relaxed from parallel spins. With the full k-points, and relaxed only where that promised a gain, this state lies 2.0 meV per Co below parallel spins. Relaxing this order promised next to no gain, so its structure is the one to which the parallel start relaxed. The list leaves out further states, from −0.7 up.", "The electrons with a U may settle in several states, and this is the lowest that a search found in this cell. A run that starts from free atoms' orbitals, with high parallel spins, ends instead in another insulating state with moments of 1.7 μB. That lies 46 meV per atom above the lowest state that a search of the orbitals finds, with both on a starting guess that a learned potential had relaxed and DFT hadn't."]}}